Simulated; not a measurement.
{"formula": "RbK2IrH6", "space_group": "Fm-3m", "property": "relaxed structure and formation energy", "method": {"name": "r²SCAN", "program": "dft", "known_error": "On compounds other than oxides and halides in our tests, it missed measured formation enthalpies by 0.06 eV per atom and volumes by 1.6% on average. Its competing phases and elements may have used any of our builds. Put on one zero, their energies agreed within 0.13 meV per atom in nine of ten, but about one magnetic run in fifty ended in another state."}, "notes": ["A learned potential took the relaxation's first steps, and DFT finished it. No distortion of lower symmetry was looked for, except any that an order of spins or orbitals brings, so the crystal may be unstable against one.", "The values with spin–orbit coupling rest on a further run, with no atom moved. All the others leave it out.", "The hull is built from a list of measured and predicted phases of these elements, in the same method. Most of those were relaxed by a learned potential and then loosely by DFT, which in a few left the potential's cell as it was.", "In our tests the cohesive energies of 22 transition metals missed by 0.4 eV per atom on average, and a compound carries its elements' errors in proportion.", "The formation energy leaves out zero-point energy, which matters with so much hydrogen.", "The formation energy is relative to bcc Rb, bcc K, fcc Ir and H₂ molecules.", "Our list of phases has no other structure of this formula, so none was compared.", "The gap in r²SCAN is typically 20 to 30% too narrow, by our tests.", "With spin–orbit coupling a gap in r²SCAN is usually too narrow, so it needn't be nearer the real one than the gap without."], "values": {"formation_energy_eV_per_atom": -0.445, "energy_above_hull_meV_per_atom": 17, "cohesive_energy_eV_per_atom": 2.8, "band_gap_eV": 3.78, "gap_is_direct": true, "least_direct_gap_eV": 3.78, "density_g_per_cm3": 3.92, "volume_Å3_per_atom": 15.33, "magnetic_order": "none", "formation_energy_with_spin_orbit_eV_per_atom": -0.443, "band_gap_with_spin_orbit_eV": 3.46, "least_direct_gap_with_spin_orbit_eV": 3.47, "dimensions_of_bonding": 3, "is_polar": false, "nearest_neighbours_Å": {"Ir–H": 1.67, "Rb–H": 2.58, "K–H": 3.04}, "neighbours": {"Rb": "6 H at 2.58 Å [RbH₆ octahedron]", "K": "12 H at 3.04 Å [distorted KH₁₂ cuboctahedron]", "Ir": "6 H at 1.67 Å [IrH₆ octahedron]", "H": "1 Ir at 1.67 Å, 1 Rb at 2.58 Å and 4 K at 3.04 Å"}, "shortest_distances_of_other_pairs_Å": {"Rb–K": 3.68, "K–Ir": 3.68}, "lowest_mixture_of_other_formulas": [{"formula": "K3IrH6", "space_group": "Fm-3m", "share_of_atoms": 0.5, "formation_energy_eV_per_atom": -0.468, "structure_is_from": "OQMD"}, {"formula": "Rb2KIrH6", "space_group": "Fm-3m", "share_of_atoms": 0.5, "formation_energy_eV_per_atom": -0.455, "structure_is_from": "Alexandria"}], "energy_above_that_mixture_meV_per_atom": 17}, "structure": {"cell": {"a": 8.496}, "sites": [["Rb", "4a", 0, 0, 0], ["K", "8c", 0.25, 0.25, 0.25], ["Ir", "4b", 0.5, 0.5, 0.5], ["H", "24e", 0.3039, 0, 0]], "relaxed_in": "r²SCAN", "before_relaxation": {"source": "a calculated one from the Alexandria database", "space_group": "Fm-3m", "cell": {"a": 8.505}, "sites": [["Rb", "4a", 0, 0, 0], ["K", "8c", 0.25, 0.25, 0.25], ["Ir", "4b", 0.5, 0.5, 0.5], ["H", "24e", 0.3023, 0, 0]]}}, "notes_on_the_results": {"notes": ["No moments survive from a start with parallel spins.", "The band gap is direct, at X. The valence bands are as high at W, to within 0.01 eV."]}, "run_times": {"relaxation_and_ground_state": ["The learned potential PET-MAD, first guess at the structure, which DFT may not use (10 atoms): 11 s on 4 vCPUs (Intel Xeon).", "r²SCAN single point, 3 runs (10 atoms): from 4 s (4×4×4 k-mesh) to 7 s (6×6×6 k-mesh) on 4 vCPUs (Intel Xeon), summing to 18 s.", "r²SCAN relaxation (10 atoms, 4×4×4 k-mesh, 4 steps): 7 s on 4 vCPUs (Intel Xeon).", "r²SCAN single point with band energies, 2 runs (10 atoms, 4×4×4 k-mesh): 5 s (bands at 14 k-points) and 8 s (bands at 33 k-points) on 4 vCPUs (Intel Xeon).", "r²SCAN+SOC single point with band energies (10 atoms, 4×4×4 k-mesh, bands at 10 k-points): 10 s on 4 vCPUs (Intel Xeon).", "r²SCAN+SOC single point with band energies (10 atoms, 4×4×4 k-mesh, with a search for the band edges over many further k-points): 6 s on 16 vCPUs (Intel Xeon).", "Together these used 5.5 vCPU-minutes."]}}